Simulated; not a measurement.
{"formula": "MgRu2O6", "space_group": "P-31m", "property": "refractive index and optical absorption", "method": {"name": "r²SCAN by independent particles, moved to HSE06's gap, without excitons, local fields, phonons or spin–orbit coupling", "program": "dft", "known_error": "We have no test on magnets, and in our tests on 54 other crystals with direct gaps over 1.2 eV, it missed the refractive index measured below the gap by 3% on average."}, "notes": ["The onsets share the error of HSE06's gap. In our one test on a magnet of a 4d or 5d metal HSE06's gap was about 2 eV wider than the measured one, and in 44 magnetic insulators of 3d metals it missed by 0.7 eV on average.", "The remaining notes are on the crystal's structure and ground state.", "r²SCAN can choose the wrong magnetic order, or give one to a crystal that really has none."], "caution": "Some of these results are doubtful; see the notes after them.", "values": {"refractive_index_at_long_wavelengths": 2.77, "electronic_permittivity": 7.67, "refractive_index_at_589_nm": 3.47, "refractive_index_at_589_nm_by_polarisation": {"across c": 3.54, "along c": 3.31}, "birefringence_at_long_wavelengths": 0.276, "birefringence_at_589_nm": 0.231, "abbe_number": null, "onset_of_direct_absorption_at_1_per_μm_eV": 2.02, "onset_above_band_gap_eV": 0.04, "onset_of_direct_absorption_at_10_per_μm_eV": 2.38, "direct_absorption_at_589_nm_per_μm": 1.9, "efficiency_of_an_ideal_solar_cell_0.5_μm_thick_by_direct_absorption_percent": 21.2}, "structure": {"cell": {"a": 5.033, "c": 4.483}, "sites": [["Mg", "1a", 0, 0, 0], ["Ru", "2d", "1/3", "2/3", 0.5], ["O", "6k", 0.3513, 0, 0.2651]], "relaxed_in": "r²SCAN", "starting_structure": "a guess, made by putting other elements into another crystal's structure, and relaxing or resizing it with learned potentials"}, "ground_state": {"method": "r²SCAN", "program": "dft", "energy_above_hull_meV_per_atom": 50, "magnetic_order": "antiferromagnetic"}, "notes_on_the_results": {"notes": ["Every transition is moved up by 1.19 eV, which makes the least direct gap 2.00 eV, as in HSE06. The band gap in HSE06 is 1.98 eV, and without phonons nothing is absorbed between the two.", "The transition across r²SCAN's least direct gap is weak: its Kane energy 2|p|²/m is 0.04 eV, as a mean over polarisations (0.06 across c and 0.00 along c). That is summed over the 2 transitions within about 0.03 eV of the lowest. The first transition at that point whose mean Kane energy is 1 eV or more lies 2.89 eV higher.", "Some polarisation reaches 1 per μm at 2.01 eV, and at 2.28 eV all of them do, a spread of 0.27 eV. By axis, it is first reached at 2.01 eV across c and 2.28 eV along c.", "Up to 9 eV, the mean ε₂, smoothed, has peaks of 12 at 2.6 eV, 7.0 at 4.5 eV, 4.3 at 6.1 eV and 8.9 at 8.0 eV.", "Light of 589 nm lies above the direct gap, so the index there is the real part of a complex one, which we haven't tested and which can change fast with the wavelength. The mean index rises by 0.5475 from 656 to 486 nm, for an Abbe number of 4.5, which doesn't count, since the crystal absorbs at or near those wavelengths.", "Sunlight (AM1.5G) offers 15.1 mA/cm² above the band gap of 1.98 eV, of which a film 500 nm thick on a mirror, with no reflection at its front, absorbs 13.7. With only the radiative loss of a perfect absorber with that gap, a film's efficiency would be 21.2%. That is as uncertain as the absorption near the edge.", "The shift exceeds the gap that it corrects, so the strength of the absorption near the edge is uncertain. Where that absorption is strong, the index is uncertain too, even at long wavelengths. In a magnet one shift for all transitions is crude, and those within an ion's own shell, which colour many such crystals, are missing.", "The remaining notes are on the crystal's structure and ground state.", "The crystal lies 50 meV per atom above another structure of this formula, one from OQMD in space group P4_2/mnm.", "Without a U, the gap in r²SCAN of a compound with moments on an open d shell can be several times too narrow.", "The ground state leaves out spin–orbit coupling, which is strong on Ru, and can change or remove the moments, and with them the order and any gap."]}, "run_times": {"this_property": ["HSE06 single point with band energies (18 atoms, 48 k-points, bands at 5 k-points, spin-polarised): 41 s on 16 vCPUs (AMD EPYC).", "r²SCAN single point with independent-particle optics, 2 runs (18 atoms, 324 k-points, spin-polarised): 18 s (1 k-point for the optics, 43 empty bands) and 9.6 min (67 empty bands) on 16 vCPUs (AMD EPYC).", "Together these used 2.8 vCPU-hours."]}}